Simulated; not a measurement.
{"formula": "SrSe2O5", "space_group": "P-1", "property": "elastic stiffness", "method": {"name": "r²SCAN, from the stresses under strains of about 1% with the atoms relaxed, at 0 K", "program": "dft", "known_error": "In our tests of r²SCAN on semiconductors and insulators without moments, the bulk modulus was typically 6% from the measured one (167 crystals), and the shear modulus 4%, mostly too high (57)."}, "notes": ["The constants are the independent ones, in Voigt's notation, with x along a and y in the plane of a and b.", "The first three moduli are a polycrystal's, as Hill's means of Reuss's and Voigt's bounds, and they give the sound speeds and the Debye temperature. The hydrostatic bulk modulus is a single crystal's, in the limit of zero pressure. The minimum conductivity is Cahill's estimate of what vibrations alone would carry in the same solid fully disordered, at high temperature, and isn't the crystal's.", "An elastically stable crystal can still have unstable vibrations.", "The remaining notes are on the crystal's structure and ground state.", "The gap in r²SCAN is typically 20 to 30% too narrow, by our tests."], "structure": {"cell": {"a": 6.932, "b": 6.993, "c": 10.909, "alpha": 85.22, "beta": 81.45, "gamma": 79.67}, "sites": [["Sr", "2i", 0.1838, 0.1081, 0.2567], ["Sr", "2i", 0.3058, 0.142, 0.6079], ["Se", "2i", 0.0826, 0.6645, 0.1211], ["Se", "2i", 0.1987, 0.6607, 0.4589], ["Se", "2i", 0.3743, 0.2306, 0.9331], ["Se", "2i", 0.3822, 0.6654, 0.714], ["O", "2i", 0.0321, 0.2754, 0.4726], ["O", "2i", 0.038, 0.7887, 0.2513], ["O", "2i", 0.1629, 0.402, 0.877], ["O", "2i", 0.1852, 0.8385, 0.7339], ["O", "2i", 0.1973, 0.4472, 0.1645], ["O", "2i", 0.2598, 0.0683, 0.0199], ["O", "2i", 0.2928, 0.8673, 0.4459], ["O", "2i", 0.3163, 0.528, 0.5956], ["O", "2i", 0.4495, 0.212, 0.3691], ["O", "2i", 0.4696, 0.1297, 0.7991]], "relaxed_in": "r²SCAN", "starting_structure": "a calculated one from the Materials Project"}, "values": {"bulk_modulus_GPa": 32.6, "shear_modulus_GPa": 19.4, "young_modulus_GPa": 48.6, "poisson_ratio": 0.25, "elastically_stable": true, "elastic_constants_GPa": {"C11": 75.1, "C12": 15.7, "C13": 19.4, "C22": 67.0, "C23": 14.4, "C33": 58.5, "C44": 18.6, "C55": 13.8, "C66": 20.4, "C14": 0.4, "C15": -4.5, "C16": -0.5, "C24": 2.0, "C25": -1.0, "C26": 2.1, "C34": -2.6, "C35": -5.1, "C36": -1.5, "C45": -3.4, "C46": -2.9, "C56": -1.2}, "density_g_per_cm3": 4.21, "hydrostatic_bulk_modulus_GPa": 31.9, "bulk_modulus_bounds_GPa": [31.9, 33.3], "shear_modulus_bounds_GPa": [18.2, 20.6], "universal_anisotropy_index": 0.71, "bulk_over_shear_modulus": 1.68, "young_moduli_along_x_y_z_GPa": [66.2, 60.8, 49.4], "linear_compressibilities_along_x_y_z_per_TPa": [8.42, 10.3, 12.7], "longitudinal_sound_speed_km_per_s": 3.73, "transverse_sound_speed_km_per_s": 2.15, "mean_sound_speed_km_per_s": 2.38, "debye_temperature_K": 281, "minimum_lattice_thermal_conductivity_W_per_m_K": 0.7}, "ground_state": {"method": "r²SCAN", "program": "dft", "energy_above_hull_meV_per_atom": 0, "magnetic_order": "none"}, "run_times": {"this_property": ["r²SCAN relaxation in a fixed cell for the elastic constants, 13 runs (32 atoms, 48 k-points): from 35 s (4 steps) to 84 s (8 steps) on 16 vCPUs (AMD EPYC), summing to 15 min."]}}